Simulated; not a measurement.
{"material": "Hf0.5Zr0.5O2, as a (111) film at +3% biaxial strain", "series": ["Hf0.5Zr0.5O2, in a cell of 32 formula units, as a film at +3% strain: the film's plane changes", "Hf0.5Zr0.5O2, in a cell of 32 formula units, as a (111) film: the strain changes", "Fluorite oxides, in a cell of 32 formula units, as a (111) film at +3% strain: the host changes"], "method": "Plane-wave PAW DFT in our DFT code, with static nuclei, in a neutral periodic cell of 32 formula units, Hf16Zr16O64. Structures were searched with the learned potential PET-MAD, which also proposed the steps, and relaxed on r²SCAN+rVV10's forces at the k-point (¼, ¼, ¼). Values in r²SCAN, PBEsol and LDA are each relaxed again in that functional, on its own lattice, and HSE06's are single points on the r²SCAN+rVV10 structures. Energies, gaps and charges are taken on four k-points that include Γ, after a search for lower electronic states, which also tries spin in the main method, and in the others if the gap is narrow. A gap is between the last filled and the first empty level there, a defect's included. The smooth cutoff is centred at 570 eV, or 510 eV in HSE06. The film is a bulk cell with no surfaces, whose plane is held at this strain from the same composition's stress-free polar phase (positive is tensile). It can stretch and shear out of that plane. The polar phase's long axis is a, its polar and spacer layers alternate along b, and its polar axis is c. Space groups are those of the pure oxides. The starting state was tested for a plateau by relaxing its atoms further, towards 0.001 eV/Å, and then its cell if they moved, and any fall of over 0.5 meV per formula unit was kept. The reversed states and any minimum on a route weren't tested so. The cations are in one fixed quasi-random arrangement. Coordinations are Hoppe's effective ones, with their weighted bond lengths. Uniform reversal is a climbing elastic band on which the rows of anions along c are held in step, as is the ions' net shift along a and b. The atoms are otherwise free. A barrier is its top over the starting state. That top wasn't tested for a second unstable direction, so a lower way may lie beside it. The polarisation is half the charge that a reversal moves along c, by Berry phases. Those phases, and the images' and the reversed state's energies, are at (¼, ¼, ¼). The steepest slope is the field along c at which the band's own path would run downhill throughout. Nothing is relaxed in a field, so it only estimates the intrinsic coercive field. Real films switch by nuclei and moving walls, at lower fields. The free path holds no atoms, and its barrier depends on the cell's size. It was searched with PET-MAD, on which its way between the saddles rests. The other methods have only the saddle that is highest in the main one.", "known_errors": ["The checks against measurements give mean differences, for r²SCAN+rVV10 unless another method is named. Our marks were set beforehand. A value's is in brackets, and changes between compositions or stresses have to be within 50% of their size, with 80% going the right way.", "The polarisation by the tetragonal route, against spontaneous ones inferred from Y-doped HfO2 films: 12% off on 3 values (mark 20%). This met our marks.", "That polarisation, against √3 times the remanent one of (111) HfO2 films with Ce, Y or Zr: 2.1 times as large on 5 values (mark 20%); the changes are 46% off; 2 of 2 go the right way. This missed our marks. A remanent value counts only the part of a film that is polar and switches.", "The steepest slope of a uniform reversal's energy against its polarisation, on the route where it's least, against the coercive fields along c of (111) HfO2 films with Ce, Y or Zr: 7.7 times as large on 5 values (mark 50%). This missed our marks. Films switch by nuclei and moving walls.", "Barriers have no measured values. Other dopants weren't checked, nor the effects of vacancies or strain.", "VASP's r²SCAN+rVV10 differs by 4% on 22 barriers (of 74 meV per formula unit on average).", "In undoped crystals, on 24 barriers (of 106 meV per formula unit on average), the differences from the RPA are 5% for r²SCAN+rVV10, 7% for r²SCAN, 5% for PBEsol, 9% for LDA and 12% for HSE06.", "The free path is searched twice, the second time harder, and the lower sound one is kept. ", "Our DFT code warns that the Berry phases' mesh is coarse, but 2×2×4 k-points changed 15 polarisations by 0.3% at most.", "Another quasi-random arrangement of the dopants changed 48 uniform barriers by 11% on average, and 37 meV per formula unit at most."], "starting_state": {"r²SCAN+rVV10": {"a_b_c_A": [5.324, 5.105, 5.112], "angles_deg": [92.1, 92.1, 91.9], "volume_per_cation_site_A3": 34.67, "by_element": {"Hf": {"coordination": 6.6, "bond_A": 2.143, "bader_charge_e": 2.74}, "Zr": {"coordination": 6.5, "bond_A": 2.153, "bader_charge_e": 2.69}, "O": {"coordination": 3.3, "bond_A": 2.149, "bader_charge_e": -1.36}}, "mean_anion_shifts_from_fluorite_A": {"tetragonal_along_a": 0.372, "polar_along_c": 0.247, "antipolar_along_c": 0.251}, "mean_stress_in_the_plane_GPa": 9.0}, "gap_eV": {"r²SCAN+rVV10": 4.51, "HSE06": 5.65}}, "uniform_reversal": {"by the tetragonal structure": {"motion": "The threefold oxygens go back through their fluorite sites, and the same layers end polar.", "barrier_meV_per_formula_unit": {"r²SCAN+rVV10": 30.9, "r²SCAN": 30.9, "PBEsol": 28.7, "HSE06": 32.1}, "polarisation_uC_per_cm2": {"r²SCAN+rVV10": 43.5, "r²SCAN": 40.2, "PBEsol": 44.3, "LDA": 47.7}, "steepest_slope_as_a_field_there_and_back_MV_per_cm": {"r²SCAN+rVV10": [7.3, 7.0], "r²SCAN": [15.7, 5.2], "PBEsol": [6.9, 6.6]}, "reversed_state's_energy_meV_per_formula_unit": {"r²SCAN+rVV10": -3.6, "r²SCAN": -4.0, "PBEsol": -3.3, "LDA": -3.5}, "no_field": "In LDA the band takes another way, or is too irregular for one.", "r²SCAN+rVV10": {"tetragonal_minimum": "none, so the band may pass by other structures", "polarisation_normal_to_the_film_uC_per_cm2": 24.5, "anions'_mean_travel_against_the_cations_A": 0.487, "effective_charge_of_an_anion_over_that_travel_e": -1.93, "images": {"charge_switched_uC_per_cm2": [0.0, 6.8, 14.4, 25.1, 40.0, 42.4, 45.5, 50.5, 57.0, 65.2, 73.0, 80.1, 87.0], "energy_meV_per_formula_unit": [0.0, 5.2, 16.9, 27.9, 30.5, 30.7, 30.2, 29.8, 27.3, 21.5, 11.8, 1.3, -3.6], "largest_force_left_eV_per_A": 0.05}}, "top": {"r²SCAN+rVV10": {"a_b_c_A": [5.255, 5.124, 5.11], "angles_deg": [91.9, 92.9, 92.5], "volume_per_cation_site_A3": 34.3, "by_element": {"Hf": {"coordination": 6.1, "bond_A": 2.125, "bader_charge_e": 2.73}, "Zr": {"coordination": 6.1, "bond_A": 2.14, "bader_charge_e": 2.69}, "O": {"coordination": 3.1, "bond_A": 2.132, "bader_charge_e": -1.36}}, "mean_anion_shifts_from_fluorite_A": {"tetragonal_along_a": 0.314, "polar_along_c": 0.009, "antipolar_along_c": 0.052}, "mean_stress_in_the_plane_GPa": 5.5}, "gap_eV": {"r²SCAN+rVV10": 4.67, "HSE06": 5.81}}}, "with the layers changing roles": {"motion": "The spacer layers turn polar as the polar ones turn into spacers. Halfway is the Pbcn structure, or the tetragonal one where the antipolar shift vanishes.", "barrier_meV_per_formula_unit": {"r²SCAN+rVV10": 52.6, "r²SCAN": 29.7, "PBEsol": 53.7, "LDA": 92.4, "HSE06": 19.4}, "HSE06_along_the_band": {"about": "The r²SCAN+rVV10 top is image 8, where the start is 0. HSE06 was run on each inner image whose r²SCAN+rVV10 energy over the start is positive and exceeds 80% of HSE06's at that top, and its highest counts as its top. Its own path wasn't relaxed.", "energy_by_image_meV_per_formula_unit": {"2": 12.2, "3": 19.3, "4": 13.9, "5": 2.6, "6": -7.5, "7": 3.1, "8": 14.3, "9": 19.4, "10": 12.0}}, "another_way": "In r²SCAN+rVV10 this band keeps an antipolar shift halfway, as the Pbcn structure does. A second band to the same state, begun by the tetragonal structure, has a barrier of 31.0 meV per formula unit. So this route's other values aren't for the lowest way to that state.", "polarisation_uC_per_cm2": {"r²SCAN+rVV10": 44.0, "r²SCAN": 40.7, "PBEsol": 44.8, "LDA": 48.2}, "steepest_slope_as_a_field_there_and_back_MV_per_cm": {"r²SCAN+rVV10": [12.0, 11.9], "r²SCAN": [8.5, 8.3], "PBEsol": [12.2, 12.0], "LDA": [17.4, 17.2]}, "reversed_state's_energy_meV_per_formula_unit": {"r²SCAN+rVV10": 0.4, "r²SCAN": 0.2, "PBEsol": 0.4, "LDA": 0.5}, "antipolar_shift_near_halfway_A": {"r²SCAN+rVV10": 0.35, "r²SCAN": 0.36, "PBEsol": 0.35, "LDA": 0.33}, "r²SCAN+rVV10": {"polarisation_normal_to_the_film_uC_per_cm2": 24.8, "anions'_mean_travel_against_the_cations_A": 0.492, "effective_charge_of_an_anion_over_that_travel_e": -1.93, "images": {"charge_switched_uC_per_cm2": [0.0, 7.7, 15.5, 23.4, 31.6, 37.7, 44.2, 49.5, 55.6, 63.9, 71.8, 79.9, 88.0], "energy_meV_per_formula_unit": [0.0, 8.2, 27.3, 44.8, 51.6, 49.1, 46.3, 49.8, 52.6, 45.5, 27.5, 8.5, 0.4], "largest_force_left_eV_per_A": 0.03}}, "top": {"r²SCAN+rVV10": {"a_b_c_A": [5.499, 5.067, 5.175], "angles_deg": [91.8, 89.4, 90.3], "volume_per_cation_site_A3": 36.03, "by_element": {"Hf": {"coordination": 5.8, "bond_A": 2.093, "bader_charge_e": 2.74}, "Zr": {"coordination": 5.7, "bond_A": 2.106, "bader_charge_e": 2.7}, "O": {"coordination": 2.9, "bond_A": 2.099, "bader_charge_e": -1.36}}, "mean_anion_shifts_from_fluorite_A": {"tetragonal_along_a": 0.481, "polar_along_c": -0.071, "antipolar_along_c": 0.301}, "mean_stress_in_the_plane_GPa": 4.0}, "gap_eV": {"r²SCAN+rVV10": 5.07, "HSE06": 6.23}}}, "across the cation planes": {"motion": "The threefold oxygens go on through a plane of cations, by the Pbcm structure. That moves charge the opposite way to the other two routes.", "barrier_meV_per_formula_unit": {"r²SCAN+rVV10": 175.8, "r²SCAN": 189.8, "PBEsol": 177.2, "LDA": 177.8, "HSE06": 207.8}, "polarisation_uC_per_cm2": {"r²SCAN+rVV10": 74.4, "r²SCAN": 77.0, "PBEsol": 73.9, "LDA": 72.5}, "steepest_slope_as_a_field_there_and_back_MV_per_cm": {"r²SCAN+rVV10": [16.2, 16.4], "r²SCAN": [16.9, 17.0], "PBEsol": [16.6, 16.6], "LDA": [17.3, 17.5]}, "reversed_state's_energy_meV_per_formula_unit": {"r²SCAN+rVV10": -1.3, "r²SCAN": -1.6, "PBEsol": -1.2, "LDA": -1.2}, "r²SCAN+rVV10": {"polarisation_normal_to_the_film_uC_per_cm2": 41.9, "anions'_mean_travel_against_the_cations_A": 0.788, "effective_charge_of_an_anion_over_that_travel_e": -2.04, "images": {"charge_switched_uC_per_cm2": [0.0, 9.4, 21.5, 37.0, 55.0, 74.3, 93.6, 111.4, 127.0, 139.3, 148.8], "energy_meV_per_formula_unit": [0.0, 10.0, 43.3, 96.9, 151.5, 175.1, 151.9, 98.3, 43.5, 8.9, -1.3], "largest_force_left_eV_per_A": 0.04}}, "top": {"r²SCAN+rVV10": {"a_b_c_A": [5.36, 5.044, 5.055], "angles_deg": [93.5, 92.3, 92.1], "volume_per_cation_site_A3": 34.05, "by_element": {"Hf": {"coordination": 6.0, "bond_A": 2.125, "bader_charge_e": 2.72}, "Zr": {"coordination": 6.0, "bond_A": 2.141, "bader_charge_e": 2.68}, "O": {"coordination": 3.0, "bond_A": 2.12, "bader_charge_e": -1.35}}, "mean_anion_shifts_from_fluorite_A": {"tetragonal_along_a": 0.352, "polar_along_c": 0.634, "antipolar_along_c": 0.635}, "mean_stress_in_the_plane_GPa": 10.8}, "gap_eV": {"r²SCAN+rVV10": 4.55, "HSE06": 5.52}}}}, "easiest_uniform_route": {"r²SCAN+rVV10": "by the tetragonal structure or with the layers changing roles (within 2 meV)", "note": "r²SCAN+rVV10 counts the second band with the layers changing roles. The other methods have only the first bands."}, "lowest_free_path_found": {"search": "PET-MAD relaxed 14 paths, towards 3 reversed states. The one that was kept, by its r²SCAN+rVV10 top, began as the route by the tetragonal structure, taken as a moving front. It has 2 high summits in PET-MAD, of which r²SCAN+rVV10 refined 2. No path began from the second, lower band with the layers changing roles, which might have led to a lower one.", "barrier_meV_per_formula_unit": {"r²SCAN+rVV10": 23.6, "r²SCAN": 19.5, "PBEsol": 20.0, "LDA": 22.7, "HSE06": 20.0}, "r²SCAN+rVV10": {"barrier_eV_per_cell": 0.76, "barrier_over_the_lowest_uniform_one": 0.76, "rows_of_oxygen_at_the_top": {"under a fifth of the way": 3, "on their way": 5, "over four fifths of the way": 0}}, "top": {"r²SCAN+rVV10": {"a_b_c_A": [5.276, 5.107, 5.126], "angles_deg": [92.0, 92.5, 92.4], "volume_per_cation_site_A3": 34.44, "by_element": {"Hf": {"coordination": 6.2, "bond_A": 2.123, "bader_charge_e": 2.73}, "Zr": {"coordination": 6.3, "bond_A": 2.139, "bader_charge_e": 2.69}, "O": {"coordination": 3.2, "bond_A": 2.132, "bader_charge_e": -1.36}}, "mean_anion_shifts_from_fluorite_A": {"tetragonal_along_a": 0.344, "polar_along_c": 0.122, "antipolar_along_c": 0.121}, "mean_stress_in_the_plane_GPa": 4.4}, "gap_eV": {"r²SCAN+rVV10": 4.64, "HSE06": 5.79}}}, "changes": {"from": "Hf0.5Zr0.5O2, as a (111) film at 0% biaxial strain", "the barrier to uniform reversal by the tetragonal structure, in meV per formula unit": {"r²SCAN+rVV10": -31.7, "r²SCAN": -30.5, "PBEsol": -30.8, "HSE06": -27.9, "methods_agree_on_the_sign": "yes among these, but there is no value in LDA"}, "the barrier to uniform reversal with the layers changing roles, in meV per formula unit": {"r²SCAN+rVV10": -38.0, "r²SCAN": -39.7, "PBEsol": -32.0, "HSE06": -41.2, "methods_agree_on_the_sign": "yes among these, but there is no value in LDA", "note": "The other case's record lists a doubt on this."}, "the barrier to uniform reversal across the cation planes, in meV per formula unit": {"r²SCAN+rVV10": 24.2, "r²SCAN": 25.5, "PBEsol": 21.7, "LDA": 23.8, "HSE06": 24.9, "methods_agree_on_the_sign": "yes"}, "the barrier on the lowest free path found, in meV per formula unit": {"r²SCAN+rVV10": -34.2, "r²SCAN": -42.6, "PBEsol": -37.2, "LDA": -34.3, "methods_agree_on_the_sign": "yes", "note": "The two paths lead to different reversed states, by different routes, which the methods can rank differently."}, "the polarisation that reverses by the tetragonal structure, in μC/cm²": {"r²SCAN+rVV10": -10.3, "r²SCAN": -11.8, "PBEsol": -10.2, "LDA": -8.9, "methods_agree_on_the_sign": "yes"}, "the polarisation that reverses across the cation planes, in μC/cm²": {"r²SCAN+rVV10": 7.1, "r²SCAN": 8.5, "PBEsol": 7.0, "LDA": 5.7, "methods_agree_on_the_sign": "yes"}}, "r²SCAN+rVV10_structure_at_the_top_by_the_tetragonal_structure": {"cell_A": [[10.506, -0.14, -0.216], [-0.31, 10.242, -0.216], [-0.31, -0.14, 10.213]], "fractional_positions": {"Hf": "0.0053 0.0051 0.0172; 0.0050 0.0078 0.5189; 0.9969 0.2547 0.7705; 0.0059 0.5075 0.5174; 0.9959 0.7566 0.2725; 0.2541 0.2417 0.5084; 0.2541 0.7418 0.5080; 0.4972 0.2563 0.2731; 0.4952 0.2569 0.7742; 0.5053 0.5071 0.0206; 0.5043 0.5066 0.5187; 0.4978 0.7556 0.2725; 0.7437 0.9913 0.7617; 0.7547 0.2397 0.0066; 0.7523 0.2404 0.5088; 0.7544 0.7406 0.0076", "Zr": "0.9956 0.2550 0.2723; 0.0031 0.5050 0.0186; 0.9970 0.7545 0.7704; 0.2453 0.9914 0.2625; 0.2452 0.9933 0.7623; 0.2523 0.2429 0.0099; 0.2454 0.4919 0.2631; 0.2446 0.4928 0.7625; 0.2523 0.7422 0.0103; 0.5050 0.0068 0.0200; 0.5032 0.0068 0.5195; 0.4962 0.7549 0.7730; 0.7467 0.9916 0.2613; 0.7457 0.4916 0.2623; 0.7444 0.4900 0.7616; 0.7528 0.7419 0.5094", "O": "0.1587 0.1195 0.1346; 0.0991 0.1242 0.3881; 0.1583 0.1251 0.6360; 0.0970 0.1234 0.8864; 0.0906 0.3759 0.1470; 0.1527 0.3751 0.3980; 0.0865 0.3811 0.6484; 0.1520 0.3732 0.8943; 0.1591 0.6205 0.1359; 0.0986 0.6251 0.3868; 0.1580 0.6247 0.6352; 0.0980 0.6233 0.8871; 0.0898 0.8761 0.1463; 0.1528 0.8734 0.3955; 0.0888 0.8808 0.6472; 0.1529 0.8754 0.8958; 0.4072 0.1269 0.1368; 0.3509 0.1244 0.3864; 0.4062 0.1279 0.6361; 0.3508 0.1280 0.8852; 0.3433 0.3710 0.1468; 0.4008 0.3722 0.3968; 0.3402 0.3704 0.6462; 0.4010 0.3766 0.8956; 0.4074 0.6261 0.1366; 0.3514 0.6240 0.3869; 0.4054 0.6258 0.6350; 0.3505 0.6265 0.8863; 0.3442 0.8707 0.1473; 0.4008 0.8710 0.3964; 0.3416 0.8718 0.6448; 0.4008 0.8754 0.8949; 0.6602 0.1236 0.1355; 0.5981 0.1251 0.3874; 0.6597 0.1211 0.6356; 0.5988 0.1240 0.8859; 0.5884 0.3799 0.1493; 0.6527 0.3738 0.3969; 0.5866 0.3781 0.6479; 0.6523 0.3723 0.8964; 0.6598 0.6227 0.1355; 0.5974 0.6231 0.3867; 0.6574 0.6209 0.6355; 0.5983 0.6237 0.8888; 0.5901 0.8783 0.1479; 0.6527 0.8733 0.3944; 0.5899 0.8783 0.6478; 0.6545 0.8734 0.8955; 0.9068 0.1233 0.1358; 0.8510 0.1257 0.3869; 0.9063 0.1245 0.6361; 0.8508 0.1200 0.8867; 0.8419 0.3695 0.1447; 0.9002 0.3750 0.3958; 0.8402 0.3666 0.6474; 0.9003 0.3682 0.8962; 0.9071 0.6256 0.1366; 0.8516 0.6267 0.3854; 0.9053 0.6231 0.6354; 0.8503 0.6209 0.8872; 0.8427 0.8681 0.1465; 0.9017 0.8757 0.3952; 0.8420 0.8701 0.6474; 0.9015 0.8693 0.8977"}}, "notes_on_the_results": {"doubts": ["In LDA the band by the tetragonal structure settled on another way than in r²SCAN+rVV10, so its top (30.5 meV per formula unit) isn't counted as this route's barrier."]}, "run_times": ["tighter r²SCAN+rVV10 relaxations of the phases in our DFT code, 6 runs (96 atoms): 50 to 148 s each on 8 vCPUs (AMD EPYC, Intel Xeon).", "one route's r²SCAN+rVV10 relaxations and elastic bands in our DFT code, with starts and steps from PET-MAD, 3 runs (96 atoms): 781 to 1,193 s each on 4 vCPUs (AMD EPYC).", "a search for paths with PET-MAD, and its r²SCAN+rVV10 saddles in our DFT code (96 atoms): 1,283 s on 8 vCPUs (AMD EPYC).", "a search for paths with PET-MAD, and its r²SCAN+rVV10 saddles in our DFT code (96 atoms): 1,020 s on 16 vCPUs (AMD EPYC).", "r²SCAN+rVV10 single points in our DFT code, with a search for lower electronic states and Bader charges (96 atoms): 1,232 s on 16 vCPUs (Intel Xeon).", "the phases, bands and saddle relaxed again in r²SCAN, in our DFT code, with steps from PET-MAD (96 atoms): 1,335 s on 8 vCPUs (AMD EPYC).", "tighter r²SCAN relaxations of the phases in our DFT code (96 atoms): 628 s on 8 vCPUs (Intel Xeon).", "r²SCAN single points in our DFT code, with a search for lower electronic states (96 atoms): 375 s on 16 vCPUs (AMD EPYC).", "the phases, bands and saddle relaxed again in PBEsol, in our DFT code, with steps from PET-MAD (96 atoms): 683 s on 8 vCPUs (AMD EPYC).", "tighter PBEsol relaxations of the phases in our DFT code (96 atoms): 465 s on 8 vCPUs (Intel Xeon).", "PBEsol single points in our DFT code, with a search for lower electronic states (96 atoms): 72 s on 16 vCPUs (AMD EPYC).", "the phases, bands and saddle relaxed again in LDA, in our DFT code, with steps from PET-MAD (96 atoms): 1,013 s on 8 vCPUs (AMD EPYC).", "tighter LDA relaxations of the phases in our DFT code (96 atoms): 359 s on 8 vCPUs (Intel Xeon).", "LDA single points in our DFT code, with a search for lower electronic states (96 atoms): 66 s on 16 vCPUs (AMD EPYC).", "HSE06 single points in our DFT code, with a search for lower electronic states (96 atoms): 70 s on one H200.", "r²SCAN+rVV10 single points in our DFT code, with a search for lower electronic states and Berry phases (96 atoms): 792 s on 16 vCPUs (AMD EPYC).", "r²SCAN single points in our DFT code, with a search for lower electronic states and Berry phases (96 atoms): 795 s on 16 vCPUs (AMD EPYC).", "PBEsol single points in our DFT code, with a search for lower electronic states and Berry phases (96 atoms): 204 s on 16 vCPUs (AMD EPYC).", "LDA single points in our DFT code, with a search for lower electronic states and Berry phases (96 atoms): 210 s on 16 vCPUs (AMD EPYC).", "one route's r²SCAN+rVV10 relaxations and elastic bands in our DFT code, with starts and steps from PET-MAD (96 atoms): 647 s on 8 vCPUs (AMD EPYC).", "r²SCAN+rVV10 single points in our DFT code, with a search for lower electronic states (96 atoms): 79 s on 16 vCPUs (AMD EPYC).", "HSE06 single points in our DFT code, with a search for lower electronic states (96 atoms): 74 s on one H100."]}